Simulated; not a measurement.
{"formula": "K4HI2Cl", "space_group": "P2/m", "property": "refractive index and optical absorption", "method": {"name": "r²SCAN+rVV10 by independent particles, moved to HSE06's gap, without excitons, local fields, phonons or spin–orbit coupling", "program": "dft", "known_error": "In our tests on 54 crystals with direct gaps over 1.2 eV, it missed the refractive index measured below the gap by 3% on average, while Abbe numbers were about a quarter too high, and absorption near the edge was often only half the measured."}, "notes": ["If p, d or f levels of I form a band edge, spin–orbit coupling mixes them, which can shrink the spread between polarisations.", "The onsets rest on HSE06's gap, which is too narrow in such halides, and leave out excitons, which lower a real edge and so take back part of that error. In our tests on five, that gap lay from 1.5 eV under the measured edge of absorption to 0.3 above it.", "Coordinates of k are in the reciprocal axes of the conventional cell.", "The remaining notes are on the crystal's structure and ground state.", "The gap in r²SCAN+rVV10 is typically 20 to 30% too narrow, by our tests."], "values": {"refractive_index_at_long_wavelengths": 1.67, "electronic_permittivity": 2.77, "refractive_index_at_589_nm": 1.7, "refractive_index_at_589_nm_by_polarisation": {"along a": 1.69, "along b": 1.7, "perpendicular to the ab plane": 1.71}, "birefringence_at_long_wavelengths": 0.013, "birefringence_at_589_nm": 0.015, "abbe_number": 27, "onset_of_direct_absorption_at_1_per_μm_eV": 4.91, "onset_above_band_gap_eV": 0.1, "onset_of_direct_absorption_at_10_per_μm_eV": 5.14, "direct_absorption_at_589_nm_per_μm": 0, "efficiency_of_an_ideal_solar_cell_0.5_μm_thick_by_direct_absorption_percent": 0.0}, "structure": {"cell": {"a": 7.965, "b": 4.603, "c": 8.045, "beta": 109.18}, "sites": [["K", "2m", 0.2538, 0, 0.787], ["K", "2n", 0.2303, 0.5, 0.2106], ["H", "1a", 0, 0, 0], ["I", "1f", 0, 0.5, 0.5], ["I", "1g", 0.5, 0, 0.5], ["Cl", "1e", 0.5, 0.5, 0]], "relaxed_in": "r²SCAN+rVV10", "starting_structure": "a calculated one from the Alexandria database"}, "ground_state": {"method": "r²SCAN+rVV10", "program": "dft", "energy_above_hull_meV_per_atom": 43, "magnetic_order": "none"}, "notes_on_the_results": {"notes": ["Every transition is moved up by 0.64 eV, which makes the least direct gap 4.90 eV, as in HSE06. The band gap in HSE06 is 4.81 eV, and without phonons nothing is absorbed between the two.", "The transition across r²SCAN+rVV10's least direct gap, at the zone-boundary point k = (0, 0.5, 0), is allowed: its Kane energy 2|p|²/m is 1.40 eV, as a mean over polarisations.", "Some polarisation reaches 1 per μm at 4.90 eV, and at 5.13 eV all of them do, a spread of 0.23 eV. The first polarisation lies along b and the last at 8° from c, 90° apart.", "Up to 12 eV, the mean ε₂, smoothed by 0.1 eV, has peaks of 1.6 at 5.4 eV, 4.0 at 7.1 eV and 3.8 at 9.5 eV."]}, "run_times": {"this_property": ["HSE06 single point with band energies (8 atoms, 16 k-points, bands at 1 k-point): 8 s on 16 vCPUs (Intel Xeon).", "r²SCAN+rVV10 single point with independent-particle optics (8 atoms, 54 k-points, 87 bands, k·p interpolation between the k-points): 51 s on 4 vCPUs (Intel Xeon).", "r²SCAN+rVV10 single point with independent-particle optics (8 atoms, 54 k-points, 1 k-point for the optics, 23 empty bands): 32 s on 4 vCPUs (Intel Xeon).", "Together these used 7.7 vCPU-minutes."]}}